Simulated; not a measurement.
{"series": "A molecule parts over two of the surface's atoms (the proton's relay: none; the surface: GaAs(110), with one OH on each top Ga and one H on each top As; the atoms to which its halves are drawn: Ga and OH)", "what_changes": "the etchant", "about": "These values are gathered from the members' own records, and the series may have further members that aren't given here. A pair of members is compared in the methods that have both. The methods disagree on it if two put it in opposite orders, each by more than any stated margin, and it's otherwise too close to tell if one is within that margin. Signs are counted likewise. A percentage is null where the mean size is within the margin. Agreement between methods doesn't show that they're right.", "quantities": [{"quantity": "the barrier from the lowest earlier minimum on the surface to the saddle, in eV", "methods_and_checks": ["Plane-wave PAW DFT on slabs in the DFT code, with no zero-point terms. A learned potential proposed the structures, r²SCAN+rVV10 converged them, and any other method is a single point on those. This sort of step hasn't been checked against measurements. Where 17 saddles from the same search were set against experiments, mostly for small molecules on silicon and metals, r²SCAN+rVV10's energy from the gas was off by 0.38 eV on average (70% of their mean size), and too low in 16. RPBE has no dispersion term, so can put a state that dispersion binds, as it does a large adsorbed molecule, far too high. The methods' agreement is therefore also counted without it."], "members": [{"member": "HBr", "note": "Its own record lists a doubt. Its path starts with one bond already parted, for which no saddle was located.", "r²SCAN+rVV10": 0.07, "HSE06-D3(BJ)": 0.08, "rev-vdW-DF2": 0.1, "RPBE": 0.23, "ωB97M-V": -0.01}, {"member": "HCl", "note": "Its own record lists a doubt. Its path starts with one bond already parted, for which no saddle was located.", "r²SCAN+rVV10": 0.09, "HSE06-D3(BJ)": 0.1, "rev-vdW-DF2": 0.12, "RPBE": 0.26, "ωB97M-V": 0.01}, {"member": "HF", "r²SCAN+rVV10": 0.31, "HSE06-D3(BJ)": 0.41, "rev-vdW-DF2": 0.33, "RPBE": 0.55, "ωB97M-V": 0.35}, {"member": "HI", "note": "Its own record lists a doubt. Its path starts with one bond already parted, for which no saddle was located.", "r²SCAN+rVV10": 0.09, "HSE06-D3(BJ)": 0.08, "rev-vdW-DF2": 0.1, "RPBE": 0.22, "ωB97M-V": 0.03}], "agreement": {"margin": 0.03, "all methods but RPBE": {"on_each_member's_sign": {"agree": 1, "disagree": 0, "too_close_to_tell": 3}, "on_each_pair's_order": {"agree": 3, "disagree": 0, "too_close_to_tell": 3}}, "all methods": {"on_each_member's_sign": {"agree": 1, "disagree": 0, "too_close_to_tell": 3}, "on_each_pair's_order": {"agree": 3, "disagree": 0, "too_close_to_tell": 3}}, "HSE06-D3(BJ) against r²SCAN+rVV10": {"on_each_member's_sign": {"agree": 4, "disagree": 0}, "on_each_pair's_order": {"agree": 3, "disagree": 0, "too_close_to_tell": 3}, "mean_difference": 0.0275, "mean_absolute_difference_as_percent_of_the_mean_size": 23.2, "mean_absolute_difference_in_changes_between_members_as_percent_of_their_mean_size": 45.8}, "rev-vdW-DF2 against r²SCAN+rVV10": {"on_each_member's_sign": {"agree": 4, "disagree": 0}, "on_each_pair's_order": {"agree": 3, "disagree": 0, "too_close_to_tell": 3}, "mean_difference": 0.0225, "mean_absolute_difference_as_percent_of_the_mean_size": 16.1, "mean_absolute_difference_in_changes_between_members_as_percent_of_their_mean_size": 9.7}, "ωB97M-V against r²SCAN+rVV10": {"on_each_member's_sign": {"agree": 1, "disagree": 0, "too_close_to_tell": 3}, "on_each_pair's_order": {"agree": 3, "disagree": 0, "too_close_to_tell": 3}, "mean_difference": -0.045, "mean_absolute_difference_as_percent_of_the_mean_size": 46.4, "mean_absolute_difference_in_changes_between_members_as_percent_of_their_mean_size": 52.8}, "RPBE against r²SCAN+rVV10": {"on_each_member's_sign": {"agree": 4, "disagree": 0}, "on_each_pair's_order": {"agree": 3, "disagree": 0, "too_close_to_tell": 3}, "mean_difference": 0.175, "mean_absolute_difference_as_percent_of_the_mean_size": 125.0, "mean_absolute_difference_in_changes_between_members_as_percent_of_their_mean_size": 47.2}}}, {"quantity": "the largest rise on the whole way from the reactants to the products, any desorption included, in eV", "methods_and_checks": ["Plane-wave PAW DFT on slabs in the DFT code, with no zero-point terms. A learned potential proposed the structures, r²SCAN+rVV10 converged them, and any other method is a single point on those. This sort of step hasn't been checked against measurements. Where 17 saddles from the same search were set against experiments, mostly for small molecules on silicon and metals, r²SCAN+rVV10's energy from the gas was off by 0.38 eV on average (70% of their mean size), and too low in 16. RPBE has no dispersion term, so can put a state that dispersion binds, as it does a large adsorbed molecule, far too high. The methods' agreement is therefore also counted without it."], "members": [{"member": "HBr", "note": "Its own record lists a doubt. Its path starts with one bond already parted, for which no saddle was located.", "r²SCAN+rVV10": 0.52, "HSE06-D3(BJ)": 0.5, "rev-vdW-DF2": 0.48, "RPBE": 0.23, "ωB97M-V": 0.41}, {"member": "HCl", "note": "Its own record lists a doubt. Its path starts with one bond already parted, for which no saddle was located.", "r²SCAN+rVV10": 0.54, "HSE06-D3(BJ)": 0.51, "rev-vdW-DF2": 0.5, "RPBE": 0.26, "ωB97M-V": 0.4}, {"member": "HF", "r²SCAN+rVV10": 0.6, "HSE06-D3(BJ)": 0.5, "rev-vdW-DF2": 0.46, "RPBE": 0.55, "ωB97M-V": 0.5}, {"member": "HI", "note": "Its own record lists a doubt. Its path starts with one bond already parted, for which no saddle was located.", "r²SCAN+rVV10": 0.55, "HSE06-D3(BJ)": 0.51, "rev-vdW-DF2": 0.48, "RPBE": 0.22, "ωB97M-V": 0.52}], "agreement": {"margin": 0.03, "all methods but RPBE": {"on_each_member's_sign": {"agree": 4, "disagree": 0}, "on_each_pair's_order": {"agree": 0, "disagree": 1, "too_close_to_tell": 5}}, "all methods": {"on_each_member's_sign": {"agree": 4, "disagree": 0}, "on_each_pair's_order": {"agree": 0, "disagree": 2, "too_close_to_tell": 4}}, "HSE06-D3(BJ) against r²SCAN+rVV10": {"on_each_member's_sign": {"agree": 4, "disagree": 0}, "on_each_pair's_order": {"agree": 0, "disagree": 0, "too_close_to_tell": 6}, "mean_difference": -0.0475, "mean_absolute_difference_as_percent_of_the_mean_size": 8.6, "mean_absolute_difference_in_changes_between_members_as_percent_of_their_mean_size": 100.0}, "rev-vdW-DF2 against r²SCAN+rVV10": {"on_each_member's_sign": {"agree": 4, "disagree": 0}, "on_each_pair's_order": {"agree": 0, "disagree": 1, "too_close_to_tell": 5}, "mean_difference": -0.0725, "mean_absolute_difference_as_percent_of_the_mean_size": 13.1, "mean_absolute_difference_in_changes_between_members_as_percent_of_their_mean_size": 132.0}, "ωB97M-V against r²SCAN+rVV10": {"on_each_member's_sign": {"agree": 4, "disagree": 0}, "on_each_pair's_order": {"agree": 2, "disagree": 0, "too_close_to_tell": 4}, "mean_difference": -0.095, "mean_absolute_difference_as_percent_of_the_mean_size": 17.2, "mean_absolute_difference_in_changes_between_members_as_percent_of_their_mean_size": 136.0}, "RPBE against r²SCAN+rVV10": {"on_each_member's_sign": {"agree": 4, "disagree": 0}, "on_each_pair's_order": {"agree": 3, "disagree": 0, "too_close_to_tell": 3}, "mean_difference": -0.238, "mean_absolute_difference_as_percent_of_the_mean_size": 43.0, "mean_absolute_difference_in_changes_between_members_as_percent_of_their_mean_size": 340.0}}}, {"quantity": "the saddle's energy from the gas, in eV", "methods_and_checks": ["Plane-wave PAW DFT on slabs in the DFT code, with no zero-point terms. A learned potential proposed the structures, r²SCAN+rVV10 converged them, and any other method is a single point on those. This sort of step hasn't been checked against measurements. Where 17 saddles from the same search were set against experiments, mostly for small molecules on silicon and metals, r²SCAN+rVV10's energy from the gas was off by 0.38 eV on average (70% of their mean size), and too low in 16. RPBE has no dispersion term, so can put a state that dispersion binds, as it does a large adsorbed molecule, far too high. The methods' agreement is therefore also counted without it."], "members": [{"member": "HBr", "note": "Its own record lists a doubt. Its path starts with one bond already parted, for which no saddle was located.", "r²SCAN+rVV10": -0.98, "HSE06-D3(BJ)": -1.04, "rev-vdW-DF2": -0.89, "RPBE": -0.2, "ωB97M-V": -0.88}, {"member": "HCl", "note": "Its own record lists a doubt. Its path starts with one bond already parted, for which no saddle was located.", "r²SCAN+rVV10": -0.81, "HSE06-D3(BJ)": -0.82, "rev-vdW-DF2": -0.73, "RPBE": -0.05, "ωB97M-V": -0.71}, {"member": "HF", "r²SCAN+rVV10": -0.59, "HSE06-D3(BJ)": -0.44, "rev-vdW-DF2": -0.51, "RPBE": 0.05, "ωB97M-V": -0.45}, {"member": "HI", "note": "Its own record lists a doubt. Its path starts with one bond already parted, for which no saddle was located.", "r²SCAN+rVV10": -1.02, "HSE06-D3(BJ)": -1.14, "rev-vdW-DF2": -0.92, "RPBE": -0.21, "ωB97M-V": -0.91}], "agreement": {"margin": 0.03, "all methods but RPBE": {"on_each_member's_sign": {"agree": 4, "disagree": 0}, "on_each_pair's_order": {"agree": 5, "disagree": 0, "too_close_to_tell": 1}}, "all methods": {"on_each_member's_sign": {"agree": 3, "disagree": 1}, "on_each_pair's_order": {"agree": 5, "disagree": 0, "too_close_to_tell": 1}}, "HSE06-D3(BJ) against r²SCAN+rVV10": {"on_each_member's_sign": {"agree": 4, "disagree": 0}, "on_each_pair's_order": {"agree": 6, "disagree": 0}, "mean_difference": -0.01, "mean_absolute_difference_as_percent_of_the_mean_size": 10.0, "mean_absolute_difference_in_changes_between_members_as_percent_of_their_mean_size": 58.9}, "rev-vdW-DF2 against r²SCAN+rVV10": {"on_each_member's_sign": {"agree": 4, "disagree": 0}, "on_each_pair's_order": {"agree": 5, "disagree": 0, "too_close_to_tell": 1}, "mean_difference": 0.0875, "mean_absolute_difference_as_percent_of_the_mean_size": 10.3, "mean_absolute_difference_in_changes_between_members_as_percent_of_their_mean_size": 4.8}, "ωB97M-V against r²SCAN+rVV10": {"on_each_member's_sign": {"agree": 4, "disagree": 0}, "on_each_pair's_order": {"agree": 5, "disagree": 0, "too_close_to_tell": 1}, "mean_difference": 0.113, "mean_absolute_difference_as_percent_of_the_mean_size": 13.2, "mean_absolute_difference_in_changes_between_members_as_percent_of_their_mean_size": 8.9}, "RPBE against r²SCAN+rVV10": {"on_each_member's_sign": {"agree": 3, "disagree": 1}, "on_each_pair's_order": {"agree": 5, "disagree": 0, "too_close_to_tell": 1}, "mean_difference": 0.748, "mean_absolute_difference_as_percent_of_the_mean_size": 87.9, "mean_absolute_difference_in_changes_between_members_as_percent_of_their_mean_size": 36.3}}}, {"quantity": "the reaction energy, in eV", "methods_and_checks": ["Plane-wave PAW DFT on slabs in the DFT code, with no zero-point terms. A learned potential proposed the structures, r²SCAN+rVV10 converged them, and any other method is a single point on those. This sort of step hasn't been checked against measurements. Where 17 saddles from the same search were set against experiments, mostly for small molecules on silicon and metals, r²SCAN+rVV10's energy from the gas was off by 0.38 eV on average (70% of their mean size), and too low in 16. RPBE has no dispersion term, so can put a state that dispersion binds, as it does a large adsorbed molecule, far too high. The methods' agreement is therefore also counted without it."], "members": [{"member": "HBr", "note": "Its own record lists a doubt.", "r²SCAN+rVV10": -0.96, "HSE06-D3(BJ)": -1.13, "rev-vdW-DF2": -0.92, "RPBE": -0.78, "ωB97M-V": -1.0}, {"member": "HCl", "note": "Its own record lists a doubt.", "r²SCAN+rVV10": -0.8, "HSE06-D3(BJ)": -0.91, "rev-vdW-DF2": -0.77, "RPBE": -0.67, "ωB97M-V": -0.84}, {"member": "HF", "r²SCAN+rVV10": -0.4, "HSE06-D3(BJ)": -0.35, "rev-vdW-DF2": -0.38, "RPBE": -0.45, "ωB97M-V": -0.38}, {"member": "HI", "note": "Its own record lists a doubt.", "r²SCAN+rVV10": -1.03, "HSE06-D3(BJ)": -1.28, "rev-vdW-DF2": -0.98, "RPBE": -0.78, "ωB97M-V": -1.08}], "agreement": {"margin": 0.03, "all methods but RPBE": {"on_each_member's_sign": {"agree": 4, "disagree": 0}, "on_each_pair's_order": {"agree": 6, "disagree": 0}}, "all methods": {"on_each_member's_sign": {"agree": 4, "disagree": 0}, "on_each_pair's_order": {"agree": 5, "disagree": 0, "too_close_to_tell": 1}}, "HSE06-D3(BJ) against r²SCAN+rVV10": {"on_each_member's_sign": {"agree": 4, "disagree": 0}, "on_each_pair's_order": {"agree": 6, "disagree": 0}, "mean_difference": -0.12, "mean_absolute_difference_as_percent_of_the_mean_size": 18.2, "mean_absolute_difference_in_changes_between_members_as_percent_of_their_mean_size": 46.8}, "rev-vdW-DF2 against r²SCAN+rVV10": {"on_each_member's_sign": {"agree": 4, "disagree": 0}, "on_each_pair's_order": {"agree": 6, "disagree": 0}, "mean_difference": 0.035, "mean_absolute_difference_as_percent_of_the_mean_size": 4.4, "mean_absolute_difference_in_changes_between_members_as_percent_of_their_mean_size": 4.9}, "ωB97M-V against r²SCAN+rVV10": {"on_each_member's_sign": {"agree": 4, "disagree": 0}, "on_each_pair's_order": {"agree": 6, "disagree": 0}, "mean_difference": -0.0275, "mean_absolute_difference_as_percent_of_the_mean_size": 4.7, "mean_absolute_difference_in_changes_between_members_as_percent_of_their_mean_size": 10.2}, "RPBE against r²SCAN+rVV10": {"on_each_member's_sign": {"agree": 4, "disagree": 0}, "on_each_pair's_order": {"agree": 5, "disagree": 0, "too_close_to_tell": 1}, "mean_difference": 0.128, "mean_absolute_difference_as_percent_of_the_mean_size": 19.1, "mean_absolute_difference_in_changes_between_members_as_percent_of_their_mean_size": 46.3}}}]}